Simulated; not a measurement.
{"formula": "Au4BiSb3", "space_group": "Pm-3m", "property": "orbital make-up of the electronic states", "method": {"name": "r²SCAN, with Löwdin's projections of the states", "program": "our DFT code", "known_error": "In our tests on 61 crystals, our DFT code and VASP agreed within 0.05 eV on a centre and 1 point on a share nine times in ten, but another choice of orbitals often changes a share by 10 to 60% of itself, and typically moves a centre by 0.1 eV, or by 0.3 for an early metal's d and 0.7 for a metal's p."}, "notes": ["Our DFT code projects the states on free atoms' orbitals, made orthogonal by Löwdin's method, and our own script averages over energy, so counts and shares are approximate.", "A shell's centre is the mean energy of the middle 80% of its filled states, over all its element's atoms, and its marks are the means around their 10% and 90% points. Its count includes its share of the bonds, so a formally empty shell has one too.", "Energies are from the Fermi level, and states are counted down to −12 eV, or −17 for Bi 6s, Bi 6p, Sb 5s and Sb 5p. A shell may have gaps between its marks, so its centre is a mean and needn't be a level. Weight in a distant band can pull a mark far out, and the centre too.", "Densities of states are of both spins, and are converged to about 5%, except beside narrow peaks and in dips. Those at the Fermi level are averaged over about 0.1 eV, so beside a steep edge they take in its tail.", "The rest of the states lies in shells that aren't named, such as most elements' outer s, or in no orbital, as between the atoms. Most metals' empty p shells aren't projected on, so their neighbours' counts and shares take in part of that weight.", "These states are calculated without spin–orbit coupling, which would split Au 5d, Bi 6p and Sb 5p."], "values": {"filled_shells": {"Au 5d": {"electrons_per_atom": 9.6, "centre_eV": -4.81, "lower_mark_eV": -5.8, "upper_mark_eV": -3.5}, "Bi 6s": {"electrons_per_atom": 1.9, "centre_eV": -11.16, "lower_mark_eV": -12.3, "upper_mark_eV": -4.2}, "Bi 6p": {"electrons_per_atom": 3.2, "centre_eV": -3.49, "lower_mark_eV": -6.5, "upper_mark_eV": -0.5}, "Sb 5s": {"electrons_per_atom": 1.9, "centre_eV": -9.29, "lower_mark_eV": -10.9, "upper_mark_eV": -2.8}, "Sb 5p": {"electrons_per_atom": 3.4, "centre_eV": -3.38, "lower_mark_eV": -6.2, "upper_mark_eV": -0.5}}, "states_at_the_fermi_level_per_eV_per_atom": 0.49, "mean_states_per_eV_per_atom_in_ranges_from_the_fermi_level": {"−1.5 to 0 eV": 0.47, "−0.3 to 0 eV": 0.44, "0 to 0.3 eV": 0.48, "0 to 1.5 eV": 0.46}, "shares_at_the_fermi_level_percent": {"Sb 5p": 52, "Bi 6p": 19, "Au 5d": 13, "Sb 5s": 3, "the rest": 12}, "states_at_the_fermi_level_per_eV_per_atom_of_its_element": {"Au 5d": 0.13, "Bi 6s": 0.019, "Bi 6p": 0.75, "Sb 5s": 0.038, "Sb 5p": 0.68}}, "structure": {"cell": {"a": 5.75}, "sites": [["Au", "1a", 0, 0, 0], ["Au", "3c", 0, 0.5, 0.5], ["Bi", "1b", 0.5, 0.5, 0.5], ["Sb", "3d", 0.5, 0, 0]], "relaxed_in": "r²SCAN", "starting_structure": "a calculated one from the Alexandria database"}, "ground_state": {"method": "r²SCAN", "program": "our DFT code", "energy_above_hull_meV_per_atom": 38, "magnetic_order": "none"}, "notes_on_the_results": {"notes": ["Within 1.5 eV of the Fermi level the density of states, per eV and atom and averaged over about 0.1 eV, is highest (0.51) at −0.70 eV. Within 1.5 eV of the Fermi level it is lowest (0.40) at +1.45 eV."]}, "run_times": {"this_property": ["Our DFT code, r²SCAN single point with density of states (8 atoms, 6×6×6 k-mesh, 12×12×12 k-mesh for the density of states): 18 s on 4 vCPUs (AMD EPYC)."]}}